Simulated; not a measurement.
{"formula": "MgRu2Si2", "space_group": "I4/mmm", "property": "Bader charges", "method": {"name": "r²SCAN, with Bader's analysis of the density", "program": "our DFT code", "known_error": "In our tests on over 100 crystals, our DFT code's and VASP's mean charges of an element differed by 0.01 e in the median, and by about 0.3 e at most, in perchlorates, where our DFT code's match a calculation with all the electrons."}, "notes": ["A Bader charge is not an oxidation state: in a salt it's usually smaller, and in an alloy it also counts how the atoms share the space.", "Our own script averages the atoms' charges, and gives any maximum of the density on a bond between two like atoms of a non-metal or metalloid to those atoms.", "Electrons between the atoms, as in an electride, count as an atom's unless the density has a maximum there."], "values": {"mean_charges_e": {"Mg": 1.64, "Ru": -1.32, "Si": 0.49}, "mean_basin_volumes_Å3": {"Mg": 6.5, "Ru": 21.9, "Si": 14.0}}, "structure": {"cell": {"a": 4.128, "c": 9.189}, "sites": [["Mg", "2a", 0, 0, 0], ["Ru", "4d", 0, 0.5, 0.25], ["Si", "4e", 0, 0, 0.3711]], "relaxed_in": "r²SCAN", "starting_structure": "a calculated one, made by putting other elements into a structure from the Materials Project or the Crystallography Open Database and relaxing it with the learned potential PET-OMat"}, "ground_state": {"method": "r²SCAN", "program": "our DFT code", "energy_above_hull_meV_per_atom": 33, "magnetic_order": "none"}, "run_times": {"this_property": ["Our DFT code, r²SCAN single point with Bader charges (5 atoms, 1,152 k-points): 25 s on 4 vCPUs (Intel Xeon)."]}}